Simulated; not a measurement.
{"formula": "CeO2", "space_group": "Fm-3m", "property": "Bader charges", "method": {"name": "r²SCAN, with Bader's analysis of the density", "program": "our DFT code", "known_error": "In our tests on over 100 crystals, our DFT code's and VASP's mean charges of an element differed by 0.01 e in the median, and by about 0.3 e at most, in perchlorates, where our DFT code's match a calculation with all the electrons."}, "notes": ["A Bader charge is not an oxidation state: in a salt it's usually smaller, and in an alloy it also counts how the atoms share the space.", "Our own script averages the atoms' charges, and gives any maximum of the density on a bond between two like atoms of a non-metal or metalloid to those atoms.", "The remaining notes are on the crystal's structure and ground state.", "The gap in r²SCAN is typically 20 to 30% too narrow, by our tests."], "values": {"mean_charges_e": {"Ce": 2.4, "O": -1.2}, "mean_basin_volumes_Å3": {"Ce": 15.0, "O": 12.6}}, "structure": {"cell": {"a": 5.438}, "sites": [["Ce", "4a", 0, 0, 0], ["O", "8c", 0.25, 0.25, 0.25]], "relaxed_in": "r²SCAN", "starting_structure": "a measured one from the Crystallography Open Database"}, "ground_state": {"method": "r²SCAN", "program": "our DFT code", "energy_above_hull_meV_per_atom": 0, "magnetic_order": "none"}, "run_times": {"this_property": ["Our DFT code, r²SCAN single point with Bader charges (3 atoms, 1,024 k-points): 4 s on 4 vCPUs (AMD EPYC)."]}}